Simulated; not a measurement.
{"formula": "C24H10Br2F8N4", "space_group": "P-1", "property": "effective masses", "method": {"name": "r²SCAN+rVV10 without spin–orbit coupling or phonons, as the bare bands' conductivity masses, averaged over each edge's carriers at 300 K", "program": "The DFT code and BoltzTraP2 26.3.1"}, "notes": ["A carrier's mass is the harmonic mean over directions.", "The distance to the next band is the least at one k-point, among the states within 0.1 eV of the edge.", "A density-of-states mass gives the effective density of states at 300 K, and can lie under the conductivity mass where a band isn't parabolic.", "Values are capped at 50 mₑ. A heavier mass is only rough, and the interpolation's noise can make it far too light.", "Coordinates of k are in the reciprocal axes of the conventional cell.", "The remaining notes are on the crystal's structure and ground state.", "In a crystal of molecules, the gap in r²SCAN+rVV10 was typically 35 to 45% narrower than by G₀W₀ in our tests."], "caution": "Some of these results are doubtful; see the notes after them.", "structure": {"cell": {"a": 5.991, "b": 8.033, "c": 11.905, "alpha": 71.67, "beta": 84.94, "gamma": 80.83}, "sites": [["C", "2i", 0.0146, 0.0764, 0.4577], ["C", "2i", 0.0112, 0.9974, 0.8278], ["C", "2i", 0.0381, 0.1402, 0.0725], ["C", "2i", 0.1126, 0.6266, 0.6782], ["C", "2i", 0.1212, 0.7139, 0.9736], ["C", "2i", 0.1612, 0.7742, 0.5839], ["C", "2i", 0.2277, 0.9854, 0.7761], ["C", "2i", 0.2835, 0.4868, 0.7191], ["C", "2i", 0.3416, 0.7002, 0.9221], ["C", "2i", 0.3825, 0.7692, 0.5346], ["C", "2i", 0.3881, 0.8411, 0.8219], ["C", "2i", 0.4599, 0.3775, 0.4194], ["H", "2i", 0.0554, 0.378, 0.2798], ["H", "2i", 0.1803, 0.0939, 0.4145], ["H", "2i", 0.2508, 0.3724, 0.7931], ["H", "2i", 0.2885, 0.3852, 0.4578], ["H", "2i", 0.4313, 0.8765, 0.4602], ["N", "2i", 0.4781, 0.4341, 0.0432], ["N", "2i", 0.4939, 0.4835, 0.672], ["Br", "2i", 0.2052, 0.8039, 0.2363], ["F", "2i", 0.0587, 0.5892, 0.0689], ["F", "2i", 0.2422, 0.1324, 0.0178], ["F", "2i", 0.2829, 0.1132, 0.6798], ["F", "2i", 0.4085, 0.1652, 0.2328]], "relaxed_in": "r²SCAN+rVV10", "starting_structure": "a measured one from the Crystallography Open Database"}, "values": {"electron_mass_mₑ": 15, "electron_masses_by_direction_mₑ": {"at 30° from the normal to the bc plane": 7.3, "at 6° from [11−1]": 24, "at 13° from [011]": 42}, "electron_density_of_states_mass_mₑ": 9.5, "effective_density_of_conduction_states_at_300_K_per_cm3": 7.4e+20, "conduction_bottom_at": "zone-boundary point k = (0.5, 0, 0.5)", "distance_to_the_next_conduction_band_eV": 0.42, "hole_mass_mₑ": "over 50", "hole_masses_by_direction_mₑ": {"at 9° from the normal to the bc plane": "over 50", "at 17° from the normal to the ac plane": "over 50", "at 10° from c": "over 50"}, "hole_density_of_states_mass_mₑ": 20, "effective_density_of_valence_states_at_300_K_per_cm3": 2.3e+21, "valence_top_at": "zone-boundary point k = (0.5, 0.5, 0.5)", "distance_to_the_next_valence_band_eV": 0.09}, "ground_state": {"method": "r²SCAN+rVV10", "program": "dft", "energy_above_hull_meV_per_atom": 380, "magnetic_order": "none"}, "notes_on_the_results": {"notes": ["The valence band comes within 0.02 eV of its top at the zone-boundary point k = (0.5, 0, 0.5) too.", "Holes, whose edge lies at the zone-boundary point k = (0.5, 0.5, 0.5): 93 mₑ at 9° from the normal to the bc plane, 450 at 17° from the normal to the ac plane and 940 at 10° from c, with a harmonic mean of 210. Their band comes within 0.02 eV of that edge at the zone-boundary point k = (0.5, 0, 0.5), where the gap counts as direct. Their density-of-states mass, with all bands and valleys, is 20.4 mₑ. At the edge's own wavevector, the next band lies 0.28 eV lower. Among the states within 0.1 eV of the edge, that vertical distance falls to about 0.09 eV.", "HSE06 puts the valence top at Γ, so the holes' masses may differ from these.", "The remaining notes are on the crystal's structure and ground state.", "Its volume ends 6% smaller than in the measured structure from which it began. The calculation leaves out thermal and zero-point expansion."], "on_the_method": {"known_error": "We have no test on crystals of molecules or on bands as narrow as its electrons' and holes', whose masses depend strongly on the functional, and whose real carriers often hop as small polarons."}}, "run_times": {"this_property": ["r²SCAN+rVV10 single point with band energies, 6 runs (48 atoms, 24 k-points): from 8 s (bands at 1 k-point) to 57 s (bands at 320 k-points) on 16 vCPUs, summing to 3.0 min.", "BoltzTraP2, band interpolation and Boltzmann transport (48 atoms, 6 bands, 373 irreducible k-points): 5 s on 4 vCPUs (AMD EPYC).", "Together these used 49 vCPU-minutes."]}}